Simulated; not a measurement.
{"formula": "ZnMn4O8", "space_group": "R-3m", "property": "electric field gradients and quadrupole couplings", "method": {"name": "r²SCAN+U (U = 1.7 eV on Mn)", "program": "dft", "known_error": "In our tests on 74 crystals, none a known magnet or with a U, 83 quadrupole couplings lay typically 10% from the measured ones, but small ones can be far off, and in four salts with nearly degenerate d orbitals Fe's Mössbauer splittings were mostly 1.6 to 3 times too large."}, "notes": ["The gradients are for atoms at rest. Vzz is the tensor's principal value of largest size. A coupling is the size of eQVzz/h, for the isotope's tabulated quadrupole moment Q (Stone, IAEA, INDC(NDS)-0833, 2021). A site's number counts its element's sites in the structure's order.", "The gradients are those of the magnetic state, whose order, uneven filling of the orbitals or slight distortion can give a site a gradient or an asymmetry that the structure's symmetry forbids. Where it makes a site's atoms differ, the largest is given. An NQR line leaves out the hyperfine field of that order, which would split it.", "The remaining notes are on the crystal's structure and ground state.", "In our tests on oxides, the gap in r²SCAN with a U missed measured ones by 0.5 eV on average, and was about as often too wide as too narrow.", "r²SCAN+U can choose the wrong magnetic order, or give one to a crystal that really has none."], "caution": "Some of these results are doubtful; see the notes after them.", "values": {"sites": {"Zn": {"Vzz_1e21_V_per_m2": -3.86, "asymmetry": 0.0, "isotope": "67Zn", "quadrupole_coupling_size_MHz": 11.4, "highest_NQR_line_MHz": 3.42}, "Mn1": {"Vzz_1e21_V_per_m2": 3.2, "asymmetry": 0.0, "Vzz_axis": "along c", "isotope": "55Mn", "quadrupole_coupling_size_MHz": 25.5, "highest_NQR_line_MHz": 7.65}, "Mn2": {"Vzz_1e21_V_per_m2": 3.66, "asymmetry": 0.66, "Vzz_axis": "at 80° to its shortest bond (to O)", "isotope": "55Mn", "quadrupole_coupling_size_MHz": 29.2, "highest_NQR_line_MHz": 8.17}, "O1": {"Vzz_1e21_V_per_m2": -4.46, "asymmetry": 0.0, "isotope": "17O", "quadrupole_coupling_size_MHz": 2.76, "highest_NQR_line_MHz": 0.829}, "O2": {"Vzz_1e21_V_per_m2": -4.03, "asymmetry": 0.87, "isotope": "17O", "quadrupole_coupling_size_MHz": 2.49, "highest_NQR_line_MHz": 0.674}}}, "structure": {"cell": {"a": 5.863, "c": 14.855}, "sites": [["Zn", "3a", 0, 0, 0], ["Mn", "3b", 0, 0, 0.5], ["Mn", "9d", 0.5, 0, 0.5], ["O", "6c", 0, 0, 0.2316], ["O", "18h", 0.1503, 0.8497, 0.098]], "relaxed_in": "r²SCAN+U (U = 1.7 eV on Mn)", "starting_structure": "a calculated one from the Alexandria database"}, "ground_state": {"method": "r²SCAN+U", "program": "dft", "energy_above_hull_meV_per_atom": 102, "magnetic_order": "antiferromagnetic", "kind_of_order_is_decided_in_this_method": false}, "notes_on_the_results": {"notes": ["By Löwdin's projections, Mn1's d orbitals hold 5.24 electrons, and dxy + dx²−y² − (dxz + dyz)/2 − dz² is +0.04, with z along the axis of Vzz; Mn2's d orbitals hold 4.99 electrons, and dxy + dx²−y² − (dxz + dyz)/2 − dz² is +0.02, with z along the axis of Vzz. These counts move charge from anions to cations, so they compare only between sites with like neighbours, and to about 0.03 electron. A positive imbalance makes Vzz more positive, but uneven p orbitals, which aren't counted, often outweigh it.", "Where the asymmetry is near 1, Vzz's sign and axis say little.", "The remaining notes are on the crystal's structure and ground state.", "Learned potentials relaxed some other structures of this formula and put them higher, and DFT didn't calculate them, so one may still be lower.", "The magnetic order is undecided, since the lowest states are too close to rank with confidence.", "The gap depends on the order: in r²SCAN+U and on the same k-points, another state, with a net moment of 4.0 μB per formula unit, has no gap.", "The electrons with a U may settle in several states, and this is the lowest that a search found in this cell."]}, "run_times": {"this_property": ["r²SCAN+U single point with electric field gradients (26 atoms, 392 k-points, spin-polarised): 48 s on 16 vCPUs (AMD EPYC).", "r²SCAN+U single point (26 atoms, 392 k-points, spin-polarised): 57 s on 16 vCPUs (AMD EPYC).", "Together these used 28 vCPU-minutes."]}}